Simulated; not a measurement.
{"material": "amorphous SiO₂/largely crystalline HfO₂ with an oxide layer of 50% Dy and 50% Ra", "family": "dipole layers between amorphous silica and largely crystalline hafnia", "design": {"dopant": "Dy", "codopant": "Ra", "share": 50}, "added_cations_1e14_per_cm2": {"Dy": 3.63, "Ra": 3.63}, "method": "Learned potentials made this structure. NEP89 quenched the two films, and PET-MAD relaxed them, and then, with every mass set to 25 u, melted the middle of the stack at 5000 K, held it at 3200 K for 4.5 ps, cooled it to 1400 K in 9 ps and then to 100 K, and relaxed it. r²SCAN in our DFT code at 500 eV (PAW, Γ point, dipole correction) then relaxed it for up to 12 steps, towards 0.12 eV/Å. Atoms tagged 0 stayed where the potentials put them, and those tagged 2 moved as one body. The undoped stacks' and crystalline oxides' values were calculated beforehand in our DFT code, with the same PAW files. A threshold shift is the vacuum step of a blank, which is the same stack with a layer of HfO₂, less this stack's. The learned potential is poor for open 4f shells, so it melted Y in place of Dy, and only the DFT relaxation tells the two apart. There Dy is trivalent, with its 4f electrons held in the core, so their levels are left out of the gap.", "check_against_measurements": "This method missed its check: for six elements, differences between mean shifts were 0.32 V off, where 0.25 was allowed and predicting no change gives 0.44. That supports a large change's direction, and not its size. The other quantities are unchecked. Measured with Dy alone, in other stacks: about −0.25 V from a 1 nm cap, of which an unknown share reached the interface (Van Elshocht et al., Journal of Vacuum Science and Technology B 27, 209, 2009). No measured shift was compared for Ra.", "limits": "There is no silicon channel, gate metal or fixed charge, and the layer was put at the interface by hand. The potentials have no explicit long-range electrostatics. PET-MAD's energies favour large dipoles more than r²SCAN's do, so it probably exaggerates differences between layers. The slab's free faces can set its gap. The melt's height is fixed by an assumed volume for each oxide, which the added thickness mostly repeats.", "note": "This is one small glass. Its step scatters from glass to glass by 0.6 to 1.2 V, depending on the layer, so only the mean of many is a prediction. A state's shares are as our DFT code divides it among the atoms, and another division would give other shares.", "caution": "Some of these results are doubtful; see the notes after them.", "zero_of_the_shifts": "The blank only adds HfO₂ to HfO₂, which should shift nothing, yet its vacuum step lies 0.26 ± 0.05 V from that of the stack with no layer, for an unknown cause. So the zero of these shifts is unsure by about that much, and those from the blank were mostly more negative than the measured ones.", "threshold_shift_of_all_cells_V": {"mean": -0.805, "standard_error": 0.084, "cells": 126, "mean_from_the_stack_with_no_layer": -0.534}, "r2SCAN": {"vacuum_step_hafnia_less_silica_eV": -0.388, "slab_gap_eV": 4.056, "highest_filled_state_shares": {"O": 0.93, "Si": 0.0, "Hf": 0.03, "Ra": 0.02, "Dy": 0.02}, "lowest_empty_state_shares": {"O": 0.68, "Si": 0.18, "Hf": 0.01, "Ra": 0.03, "Dy": 0.1}, "threshold_shift_V": -1.035, "largest_force_left_eV_per_angstrom": 0.549, "dopants": {"Dy": {"effective_coordination_number": 4.4, "oxygen_bond_angstrom": 2.205, "share_of_its_oxygens_on_Si": 0.5, "share_of_its_oxygens_on_Hf": 0.44}, "Ra": {"effective_coordination_number": 6.82, "oxygen_bond_angstrom": 2.868, "share_of_its_oxygens_on_Si": 0.45, "share_of_its_oxygens_on_Hf": 0.55}}, "Si_O_Si_bridges": 43, "oxygens_on_one_Si": 10, "O_O_bonds": 0}, "structure_from_the_learned_potentials": {"cell_angstrom": [10.5, 10.5, 30.0], "elements": "O O Si O O O O O O Si Si O Si Si Si O O O Si O O O Si O O O Si Si O O Si O O O Si O Si O O Si O O O O O Si O Si O Si Si O O Si Si Si O O O O O Si O O O O Si Si O O O O Hf Hf O Hf O O Hf O Hf O O Hf Hf O Hf O Hf O O O O O O Hf O O O O O Hf O Hf O O Hf Hf O O Hf O O O O O O O O O Hf O O O O Hf O O Hf Hf Hf O O Hf O Hf Hf O O O O O Hf O Ra O Dy O O Dy O O Ra O Ra O Ra O O Dy Dy O", "tags": "100001000111110101000100000111101001000111011101100111001001000100101010111212121111222121222211111122111121212122212122121122121111222222221122111111111111111111", "positions_angstrom": [[5.311, 4.503, 10.355], [2.27, 1.735, 8.579], [4.449, 5.534, 6.381], [8.019, 7.15, 5.388], [8.524, 3.012, 6.613], [8.749, 2.011, 11.006], [5.318, 6.712, 5.64], [0.569, 9.319, 8.829], [6.514, 10.289, 7.879], [2.997, 8.896, 10.415], [0.229, 5.07, 12.183], [5.953, 8.409, 9.92], [9.042, 1.505, 12.552], [2.803, 4.052, 13.616], [6.81, 8.898, 8.696], [0.114, 3.845, 15.576], [5.598, 1.404, 6.016], [8.361, 9.058, 9.37], [6.651, 0.181, 6.281], [6.735, 7.722, 7.586], [9.37, 0.597, 8.032], [3.133, 2.488, 13.889], [8.494, 4.187, 7.726], [1.124, 5.967, 8.504], [9.398, 8.479, 7.079], [2.342, 7.92, 7.357], [1.857, 1.486, 6.991], [9.76, 3.07, 10.284], [3.284, 2.041, 10.935], [10.296, 0.523, 12.612], [9.501, 4.077, 14.447], [7.057, 4.287, 8.426], [3.888, 4.739, 12.594], [2.818, 5.676, 6.287], [5.484, 4.293, 8.771], [2.415, 4.382, 9.944], [4.62, 2.615, 6.514], [8.17, 0.663, 5.844], [8.886, 5.684, 7.309], [5.622, 8.218, 11.478], [10.209, 8.372, 13.95], [5.495, 6.686, 11.869], [1.88, 10.378, 6.759], [4.226, 9.069, 11.499], [9.682, 4.416, 11.17], [1.886, 5.934, 9.946], [4.791, 5.529, 7.976], [2.243, 2.69, 9.927], [6.691, 8.944, 12.461], [1.972, 9.331, 7.992], [1.638, 6.504, 7.038], [9.832, 5.418, 13.513], [9.228, 2.803, 13.506], [5.344, 5.027, 11.909], [9.27, 1.555, 6.709], [6.573, 7.714, 5.966], [0.889, 6.28, 11.268], [0.367, 1.914, 6.432], [4.869, 4.063, 5.781], [5.172, 0.585, 13.213], [4.868, 2.918, 8.115], [9.285, 6.987, 6.427], [3.149, 9.836, 8.984], [6.487, 4.442, 12.825], [9.59, 3.572, 8.754], [6.321, 9.27, 5.494], [6.497, 10.242, 13.5], [9.541, 9.507, 8.335], [1.869, 9.517, 11.392], [3.066, 2.214, 6.194], [2.841, 7.284, 10.059], [0.346, 6.641, 6.036], [4.818, 4.533, 20.503], [8.185, 4.441, 20.444], [8.3, 0.226, 18.915], [3.124, 0.638, 23.074], [6.648, 5.708, 20.983], [8.374, 9.73, 22.596], [4.801, 9.737, 20.369], [6.622, 7.325, 24.609], [10.169, 1.238, 19.163], [1.025, 7.758, 19.563], [10.098, 5.372, 20.744], [6.837, 1.681, 19.028], [10.123, 5.886, 23.086], [3.12, 4.511, 24.559], [8.377, 3.221, 24.182], [7.083, 2.543, 17.26], [4.875, 8.472, 24.18], [8.208, 4.341, 15.412], [1.375, 7.002, 22.793], [4.872, 1.756, 22.789], [4.874, 7.004, 22.791], [3.121, 9.762, 24.542], [4.884, 5.82, 18.942], [8.157, 9.526, 20.538], [8.727, 2.802, 19.332], [10.138, 1.761, 17.236], [3.127, 0.378, 20.922], [10.1, 10.478, 20.894], [10.122, 7.324, 24.608], [3.124, 5.885, 23.086], [6.732, 7.773, 17.188], [1.6, 4.317, 20.4], [7.992, 5.52, 18.754], [10.283, 4.678, 18.028], [6.623, 5.888, 23.083], [1.569, 9.524, 20.514], [10.127, 2.071, 24.602], [6.616, 0.466, 20.924], [8.374, 8.475, 24.18], [3.121, 5.715, 20.995], [8.379, 4.48, 22.603], [1.378, 1.755, 22.784], [1.369, 9.727, 22.595], [6.391, 3.243, 20.225], [6.626, 9.767, 24.552], [3.234, 8.394, 20.63], [4.879, 9.728, 22.596], [10.128, 4.514, 24.56], [3.117, 7.051, 19.026], [3.124, 2.068, 24.609], [5.207, 0.52, 18.625], [4.723, 8.423, 18.708], [4.869, 4.478, 22.603], [4.873, 3.221, 24.184], [8.636, 7.917, 19.462], [6.624, 4.514, 24.554], [9.994, 6.582, 18.828], [6.554, 7.089, 18.994], [9.055, 3.424, 17.175], [2.037, 5.296, 18.677], [8.372, 7.004, 22.791], [10.126, 0.636, 23.076], [6.624, 2.074, 24.605], [1.374, 8.471, 24.18], [6.624, 0.639, 23.077], [3.126, 7.322, 24.612], [10.123, 9.765, 24.551], [8.375, 1.755, 22.789], [10.234, 7.076, 16.905], [0.837, 2.581, 19.957], [1.376, 3.22, 24.182], [1.374, 4.476, 22.6], [8.058, 7.221, 15.033], [1.276, 0.018, 18.765], [10.369, 8.974, 12.06], [2.796, 4.823, 15.022], [7.73, 0.752, 13.148], [1.406, 5.561, 16.538], [1.387, 4.131, 12.768], [3.437, 10.468, 16.184], [2.888, 1.969, 17.706], [3.389, 3.287, 20.039], [1.037, 9.368, 16.178], [6.432, 8.446, 20.56], [5.917, 2.91, 14.702], [6.565, 9.694, 15.001], [0.722, 2.436, 10.443], [3.156, 0.784, 12.554], [5.196, 9.497, 16.829], [2.621, 7.388, 17.126]]}, "structure_after_r2SCAN": {"cell_angstrom": [10.5, 10.5, 30.0], "elements": "O O Si O O O O O O Si Si O Si Si Si O O O Si O O O Si O O O Si Si O O Si O O O Si O Si O O Si O O O O O Si O Si O Si Si O O Si Si Si O O O O O Si O O O O Si Si O O O O Hf Hf O Hf O O Hf O Hf O O Hf Hf O Hf O Hf O O O O O O Hf O O O O O Hf O Hf O O Hf Hf O O Hf O O O O O O O O O Hf O O O O Hf O O Hf Hf Hf O O Hf O Hf Hf O O O O O Hf O Ra O Dy O O Dy O O Ra O Ra O Ra O O Dy Dy O", "tags": "100001000111110101000100000111101001000111011101100111001001000100101010111212121111222121222211111122111121212122212122121122121111222222221122111111111111111111", "positions_angstrom": [[5.364, 4.523, 10.34], [2.27, 1.735, 8.579], [4.449, 5.534, 6.381], [8.019, 7.15, 5.388], [8.524, 3.012, 6.613], [8.646, 2.027, 10.981], [5.318, 6.712, 5.64], [0.569, 9.319, 8.829], [6.514, 10.289, 7.879], [2.95, 8.89, 10.415], [0.285, 5.047, 12.118], [5.905, 8.428, 9.877], [8.983, 1.432, 12.494], [2.825, 4.039, 13.481], [6.81, 8.898, 8.696], [0.124, 3.795, 15.546], [5.598, 1.404, 6.016], [8.37, 9.045, 9.381], [6.651, 0.181, 6.281], [6.735, 7.722, 7.586], [9.37, 0.597, 8.032], [3.062, 2.531, 14.032], [8.494, 4.187, 7.726], [1.124, 5.967, 8.504], [9.398, 8.479, 7.079], [2.342, 7.92, 7.357], [1.857, 1.486, 6.991], [9.708, 3.062, 10.286], [3.12, 1.931, 11.085], [10.135, 0.345, 12.439], [9.572, 3.974, 14.359], [7.057, 4.287, 8.426], [4.082, 4.522, 12.554], [2.818, 5.676, 6.287], [5.484, 4.293, 8.771], [2.422, 4.326, 9.913], [4.62, 2.615, 6.514], [8.17, 0.663, 5.844], [8.886, 5.684, 7.309], [5.544, 8.29, 11.429], [9.856, 8.144, 13.508], [5.29, 6.773, 11.816], [1.88, 10.378, 6.759], [4.163, 9.119, 11.488], [9.673, 4.425, 11.151], [1.934, 5.894, 9.92], [4.791, 5.529, 7.976], [2.204, 2.606, 10.005], [6.666, 9.001, 12.351], [1.972, 9.331, 7.992], [1.638, 6.504, 7.038], [10.001, 5.342, 13.521], [9.404, 2.705, 13.401], [5.425, 5.12, 11.857], [9.27, 1.555, 6.709], [6.573, 7.714, 5.966], [0.916, 6.26, 11.202], [0.367, 1.914, 6.432], [4.869, 4.063, 5.781], [5.141, 0.671, 12.964], [4.868, 2.918, 8.115], [9.285, 6.987, 6.427], [3.149, 9.836, 8.984], [6.705, 4.829, 12.744], [9.59, 3.572, 8.754], [6.321, 9.27, 5.494], [6.385, 10.286, 13.405], [9.541, 9.507, 8.335], [1.776, 9.409, 11.367], [3.066, 2.214, 6.194], [2.878, 7.262, 10.017], [0.346, 6.641, 6.036], [4.264, 4.395, 19.969], [7.675, 4.357, 19.984], [7.817, 0.142, 18.428], [2.595, 0.516, 22.559], [6.142, 5.601, 20.463], [7.845, 9.608, 22.08], [4.322, 9.684, 19.85], [6.094, 7.203, 24.093], [9.727, 1.124, 18.758], [0.591, 7.626, 19.063], [9.52, 5.417, 20.372], [6.321, 1.558, 18.487], [9.594, 5.764, 22.57], [2.591, 4.39, 24.044], [7.848, 3.099, 23.666], [6.774, 2.578, 16.858], [4.346, 8.351, 23.664], [8.193, 4.277, 15.163], [0.846, 6.88, 22.278], [4.343, 1.634, 22.273], [4.345, 6.882, 22.275], [2.593, 9.64, 24.027], [4.44, 5.745, 18.481], [7.634, 9.435, 20.025], [8.249, 2.664, 19.005], [9.672, 1.728, 16.854], [2.627, 0.274, 20.418], [9.6, 10.325, 20.407], [9.593, 7.202, 24.093], [2.595, 5.763, 22.57], [6.076, 7.501, 16.609], [1.026, 4.284, 19.683], [7.589, 5.354, 18.205], [10.046, 4.544, 18.057], [6.094, 5.766, 22.567], [1.098, 9.424, 20.006], [9.599, 1.949, 24.087], [6.092, 0.382, 20.397], [7.845, 8.354, 23.665], [2.563, 5.599, 20.45], [7.85, 4.358, 22.087], [0.849, 1.634, 22.268], [0.84, 9.605, 22.08], [5.852, 3.149, 19.661], [6.097, 9.646, 24.036], [2.777, 8.313, 20.143], [4.35, 9.606, 22.081], [9.6, 4.392, 24.044], [2.728, 7.004, 18.554], [2.595, 1.946, 24.093], [4.71, 0.417, 17.983], [4.326, 8.345, 18.263], [4.34, 4.356, 22.088], [4.344, 3.099, 23.668], [8.097, 7.846, 18.904], [6.095, 4.392, 24.038], [9.516, 6.546, 18.379], [6.081, 6.984, 18.466], [8.698, 3.45, 17.006], [1.82, 5.268, 17.978], [7.843, 6.883, 22.276], [9.597, 0.514, 22.56], [6.095, 1.952, 24.089], [0.845, 8.349, 23.665], [6.095, 0.517, 22.562], [2.597, 7.2, 24.096], [9.594, 9.644, 24.035], [7.846, 1.634, 22.274], [9.804, 6.93, 16.471], [0.336, 2.46, 19.626], [0.848, 3.098, 23.666], [0.845, 4.354, 22.085], [7.635, 6.96, 14.543], [0.791, -0.092, 18.271], [10.226, 8.862, 11.701], [2.706, 5.081, 14.693], [7.671, 0.804, 13.235], [1.192, 5.786, 16.012], [1.484, 4.073, 12.536], [2.916, 10.272, 15.035], [2.299, 2.046, 16.909], [2.839, 3.247, 19.316], [0.357, 9.411, 15.658], [5.942, 8.354, 20.075], [5.902, 2.953, 14.383], [6.206, 9.653, 14.855], [0.641, 2.384, 10.408], [3.019, 0.632, 12.873], [4.453, 9.134, 16.228], [2.37, 7.619, 16.64]]}, "notes_on_the_results": {"known_limit": "Where our DFT code holds a lanthanide's 4f shell in the core, it uses pslibrary's PAW files with an added f projector. That projector was set by agreement with VASP, so a repeat in VASP isn't wholly independent. "}, "run_times": ["melt and quench of 2 cells with the learned potential PET-MAD, 64 runs (162 atoms): 3,016 to 5,166 s each on 4 vCPUs (AMD EPYC, Intel Xeon).", "r²SCAN relaxation in our DFT code, 126 runs (162 atoms): 286 to 3,027 s each on 16 vCPUs (AMD EPYC, Intel Xeon).", "HSE06 single point in our DFT code, 4 runs (162 atoms): 567 to 840 s each on 16 vCPUs (AMD EPYC)."]}